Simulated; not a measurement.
{"formula": "CaSn2O2(PO4)2", "space_group": "Fddd", "property": "Bader charges", "method": {"name": "r²SCAN, with Bader's analysis of the density", "program": "our DFT code", "known_error": "In our tests on over 100 crystals, our DFT code's and VASP's mean charges of an element differed by 0.01 e in the median, and by about 0.3 e at most, in perchlorates, where our DFT code's match a calculation with all the electrons."}, "notes": ["Sites are numbered by element in the order of the structure's list, and are given only where an element's atoms differ by 0.05 e or more.", "A Bader charge is not an oxidation state: in a salt it's usually smaller, and in an alloy it also counts how the atoms share the space.", "Our own script averages the atoms' charges, and gives any maximum of the density on a bond between two like atoms of a non-metal or metalloid to those atoms.", "The values leave out spin–orbit coupling.", "The remaining notes are on the crystal's structure and ground state.", "The gap in r²SCAN is typically 20 to 30% too narrow, by our tests."], "values": {"mean_charges_e": {"Ca": 1.71, "Sn": 2.64, "P": 3.88, "O": -1.48}, "charges_of_unlike_sites_e": {"O1": -1.22, "O2": -1.54, "O3": -1.54}, "mean_basin_volumes_Å3": {"Ca": 12.8, "Sn": 10.1, "P": 2.8, "O": 14.4}}, "structure": {"origin_choice": 2, "cell": {"a": 7.512, "b": 11.807, "c": 16.413}, "sites": [["Ca", "8a", 0.125, 0.125, 0.125], ["Sn", "16d", 0.5, 0.5, 0.5], ["P", "16g", 0.125, 0.125, 0.3301], ["O", "16g", 0.125, 0.125, 0.5467], ["O", "32h", 0.0368, 0.3651, 0.5232], ["O", "32h", 0.1032, 0.0201, 0.8643]], "relaxed_in": "r²SCAN", "starting_structure": "a calculated one from the Materials Project"}, "ground_state": {"method": "r²SCAN", "program": "our DFT code", "energy_above_hull_meV_per_atom": 64, "magnetic_order": "none"}, "notes_on_the_results": {"notes": ["The remaining notes are on the crystal's structure and ground state.", "The crystal's relaxation began in space group Fdd2 with 30 atoms in the primitive cell, and ended within 0.03 Å of the higher symmetry of space group Fddd."]}, "run_times": {"this_property": ["Our DFT code, r²SCAN single point with Bader charges (30 atoms, 135 k-points): 27 s on 16 vCPUs (AMD EPYC)."]}}